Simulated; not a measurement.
{"formula": "C23H22O5", "space_group": "P1", "property": "spin–orbit splittings at the band edges", "method": {"name": "r²SCAN with spin–orbit coupling", "program": "dft", "known_error": "In our tests on 11 semiconductors with no atom heavier than tellurium, r²SCAN's split-off energies were typically 5% under the measured ones (in Carrier and Wei, arXiv:cond-mat/0403409), while its gaps are usually too narrow, and its spin splittings have had only one test against measurement (Sakano et al., arXiv:1205.3005)."}, "notes": ["The bands, and so the gap, were made self-consistent with spin–orbit coupling, with no atom moved.", "Coordinates of k are in the reciprocal axes of the conventional cell.", "The remaining notes are on the crystal's structure and ground state.", "In a crystal of molecules, the gap in r²SCAN+rVV10 was typically 35 to 45% narrower than by G₀W₀ in our tests."], "structure": {"cell": {"a": 7.644, "b": 8.093, "c": 7.914, "alpha": 70.4, "beta": 78.35, "gamma": 74.2}, "sites": [["C", "1a", 0, 0, 0], ["C", "1a", -0.0049, 0.0678, 0.5513], ["C", "1a", 0.0286, 0.3684, 0.387], ["C", "1a", 0.046, 0.6742, 0.2863], ["C", "1a", 0.091, 0.1987, 0.5094], ["C", "1a", 0.1258, 0.6387, 0.9749], ["C", "1a", 0.1867, 0.7899, 0.2411], ["C", "1a", 0.1947, 0.9029, 0.0395], ["C", "1a", 0.2581, 0.7639, 0.9319], ["C", "1a", 0.334, 0.0187, -0.0057], ["C", "1a", 0.5188, 0.4382, 0.7198], ["C", "1a", 0.5217, 0.1491, 0.3185], ["C", "1a", 0.5805, 0.9854, 0.4488], ["C", "1a", 0.6122, 0.287, 0.269], ["C", "1a", 0.7008, 0.4265, 0.7742], ["C", "1a", 0.7345, 0.9612, 0.5268], ["C", "1a", 0.7715, 0.2667, 0.3452], ["C", "1a", 0.8255, 0.5797, 0.1647], ["C", "1a", 0.8333, 0.0982, 0.4742], ["C", "1a", 0.8728, 0.4055, 0.3009], ["C", "1a", 0.8839, 0.8906, 0.0385], ["C", "1a", 0.9372, 0.1956, 0.9193], ["C", "1a", 0.9628, 0.6967, 0.1169], ["H", "1a", 0.0304, 0.5373, 0.8317], ["H", "1a", 0.0383, 0.9372, 0.6468], ["H", "1a", 0.1526, 0.8782, 0.3268], ["H", "1a", 0.1928, 0.4989, 0.0383], ["H", "1a", 0.2124, 0.1793, 0.5707], ["H", "1a", 0.2688, 0.834, 0.7871], ["H", "1a", 0.2913, 0.12, 0.0654], ["H", "1a", 0.3218, 0.7024, 0.2663], ["H", "1a", 0.3528, 0.0892, 0.85], ["H", "1a", 0.3952, 0.6872, 0.9633], ["H", "1a", 0.4003, 0.1692, 0.2571], ["H", "1a", 0.4653, 0.932, 0.0331], ["H", "1a", 0.4242, 0.3888, 0.8379], ["H", "1a", 0.4565, 0.5775, 0.6524], ["H", "1a", 0.5044, 0.8804, 0.4876], ["H", "1a", 0.5348, 0.3592, 0.6276], ["H", "1a", 0.5604, 0.413, 0.1721], ["H", "1a", 0.6888, 0.5029, 0.8681], ["H", "1a", 0.7426, 0.9365, 0.0126], ["H", "1a", 0.7835, 0.8381, 0.6307], ["H", "1a", 0.7987, 0.473, 0.6573], ["H", "1a", 0.935, 0.7096, 0.3883], ["O", "1a", 0.0237, 0.3077, 0.9038], ["O", "1a", 0.062, 0.6512, 0.815], ["O", "1a", 0.1316, 0.4879, 0.3628], ["O", "1a", 0.6889, 0.6322, 0.0856], ["O", "1a", 0.7735, 0.2385, 0.8618]], "relaxed_in": "r²SCAN+rVV10", "starting_structure": "a measured one from the Crystallography Open Database"}, "values": {"r²SCAN_gap_without_the_coupling_eV": 2.72, "r²SCAN_gap_with_the_coupling_eV": 2.72, "valence_top_at": "zone-boundary point k = (0, 0, 0.5)", "conduction_bottom_at": "zone-boundary point k = (0, 0, 0.5)", "valence_spin_splitting_meV": 0, "valence_spin_splitting_coefficient_α_eV_Å": "under 0.05", "conduction_spin_splitting_meV": 0, "conduction_spin_splitting_coefficient_α_eV_Å": "under 0.05"}, "ground_state": {"method": "r²SCAN+rVV10", "program": "dft", "energy_above_hull_meV_per_atom": 186, "magnetic_order": "none"}, "notes_on_the_results": {"notes": ["Without the coupling, neither edge is a threefold level that lies clear of the other bands, so no split-off energy is given.", "Spins at the valence edge: the band's two branches lie within 1 meV of each other. Near the zone-boundary point k = (0, 0, 0.5) they have no splitting that is linear in k, or one with a coefficient under 0.05 eV Å.", "Spins at the conduction edge: the band's two branches lie within 1 meV of each other. Near the zone-boundary point k = (0, 0, 0.5) they have no splitting that is linear in k, or one with a coefficient under 0.05 eV Å.", "The remaining notes are on the crystal's structure and ground state.", "Its volume ends 8% smaller and its cell's c ends 6% shorter than in the measured structure from which it began. The calculation leaves out thermal and zero-point expansion."]}, "run_times": {"this_property": ["r²SCAN single point, 2 runs (50 atoms): 10 s (3×3×3 k-mesh) and 27 s (96 k-points) on 16 vCPUs (AMD EPYC).", "r²SCAN single point with band energies, 2 runs (50 atoms, 3×3×3 k-mesh): 14 s (bands at 7 k-points) and 31 s (bands at 104 k-points) on 16 vCPUs (AMD EPYC).", "r²SCAN+SOC single point with band energies (50 atoms, 3×3×3 k-mesh, with a search for the band edges over many further k-points): 87 s on 16 vCPUs (Intel Xeon).", "Together these used 45 vCPU-minutes."]}}